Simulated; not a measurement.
{"material": "amorphous AlLuO₃ on InAs", "family": "amorphous insulators on silicon, germanium and other cubic channels", "design": {"channel": "InAs", "host": "Al", "guest": "Lu", "share": 0.5, "nitrogen": 0}, "what": "one periodic stack of amorphous AlLuO₃ and InAs(001), with two interfaces", "formula": "Al33In48Lu33As40O111", "method": "A stack is periodic, with two abrupt interfaces on InAs(001), and has no native oxide, interlayer, hydrogen or fixed charge. Both of the channel's faces end in In. The insulator has just enough extra anions to take the electrons of the faces' cut bonds. The insulator was melted and quenched between the faces by the learned potential PET-MAD, with every mass set to 25 u, under restraints that keep the channel whole, its back bonds free of anions, the anions apart and the film unpolarised. Then r²SCAN relaxed it for up to about eight steps at one k-point, with the channel's inner planes held, and lined up the two sides by the potentials at their atoms. The insulator's edges are medians over 6 cells of the glass alone, which PET-MAD quenched and r²SCAN relaxed. They are from PBE0 with 1/ε∞ of exact exchange, in one snapshot of PET-MAD's zero-point and 300 K vibrations. The channel's edges are HSE06's at r²SCAN's lattice, with the valence edge raised as spin–orbit coupling raises r²SCAN's. The code is our DFT code, but for the channel's lattice and spin–orbit shift and the glass's ε∞, which are VASP's.", "check_against_measurements": {"summary": "This method failed its check, against internal photoemission from one group on 12 channels and photoemission from seven groups on silicon. Between channels, a change in the insulator's conduction edge over the channel's valence edge was 0.68 eV off (root mean square), where 0.5 was allowed and predicting no change gives 0.70. A change of insulator was 0.69 eV off for electrons, against 0.64, and 0.87 for holes, against 0.92. Without silica, both were about twice as far off as predicting no change. Against internal photoemission, the conduction edges of insulators other than silica lay 0.5 eV too low on silicon, on average, and 0.5 eV too high on germanium. Barriers for holes were 0.7 eV too high on average, and Al₂O₃'s and HfO₂'s on silicon 0.9 to 2.3 eV too high. Nine of the alloy channels weren't compared, SiGe among them. The channel's gap, which the barrier for electrons subtracts, is unchecked, as are the density, the permittivity and the bonds.", "properties": {}}, "caveats": ["The potential feels no long-range field, and it sets where the ions near the interface end up, and so the interface's dipole. Melting eight pairs again in r²SCAN moved their mean barriers by up to 0.7 eV, and the standard errors leave that out.", "A stack has a gap if r²SCAN gives it over 0.3 eV at its one k-point. The others are averaged in, and the mean is unsound if they are the majority.", "By our own rule, a cell is partly crystallised if its cations' strongest Bragg peak is over half a perfect crystal's. Glassy ones have 0.15 to 0.4 of it, and some lie between.", "The hybrid's gaps of these glasses can miss those of real films by about 2 eV either way. Silica's is 9.9 eV against a measured 8.9 (Afanas'ev and Stesmans, 2000)."], "against_photoemission": "This very pair wasn't compared. In the check's Al₂O₃ on InAs, the insulator's conduction edge over the channel's valence edge is 0.26 eV above one group's measured value, and the barrier for holes is 0.80 eV above what follows from that group's gap of the insulator. This design may miss by another amount.", "this_stack": {"electron_barrier_ev": 3.646, "hole_barrier_ev": 2.515, "r2scan_gap_at_one_k_point_ev": 1.233}, "mean_of_all_stacks": {"electron_barrier_ev": 3.358, "hole_barrier_ev": 2.803, "percent_with_a_gap": 100.0}, "partly_crystallised": false, "strongest_bragg_peak_of_the_cations": 0.174, "mean_atom_of_the_channel_faces": {"bonds_to_insulator_anions": 2.375, "bonds_to_insulator_cations": 0.438, "bonds_along_the_face": 0.0, "share_with_under_four_bonds": 0.062}, "largest_force_left_ev_angstrom": 0.038, "quench_ps": 13.8, "structure_from_learned_potential": {"lattice_angstrom": [[12.219, 0.0, 0.0], [0.0, 12.219, 0.0], [0.0, 0.0, 32.547]], "sites_fractional": [["In", 0.9869, 0.9958, 0.4695], ["In", 0.2887, 0.2889, 0.4679], ["In", 0.0357, 0.5331, 0.4599], ["In", 0.2536, 0.7433, 0.4732], ["In", 0.4993, 0.979, 0.4699], ["In", 0.703, 0.2174, 0.4686], ["In", 0.5236, 0.5108, 0.4763], ["In", 0.7523, 0.6957, 0.467], ["As", 0.1494, 0.392, 0.4168], ["As", 0.3819, 0.125, 0.4242], ["As", 0.13, 0.8809, 0.4247], ["As", 0.387, 0.6274, 0.4257], ["As", 0.6161, 0.3721, 0.4226], ["As", 0.8651, 0.1264, 0.4256], ["As", 0.6371, 0.8588, 0.4269], ["As", 0.8829, 0.6188, 0.4131], ["In", 0.0063, 0.2576, 0.3772], ["In", 0.2516, 0.0052, 0.3761], ["In", 0.0087, 0.761, 0.3745], ["In", 0.2672, 0.5164, 0.372], ["In", 0.4968, 0.2475, 0.374], ["In", 0.75, 0.9958, 0.3759], ["In", 0.5025, 0.7521, 0.3757], ["In", 0.7442, 0.4918, 0.3738], ["As", 0.125, 0.125, 0.3285], ["As", 0.375, 0.375, 0.3285], ["As", 0.125, 0.625, 0.3285], ["As", 0.375, 0.875, 0.3285], ["As", 0.625, 0.125, 0.3285], ["As", 0.875, 0.375, 0.3285], ["As", 0.625, 0.625, 0.3285], ["As", 0.875, 0.875, 0.3285], ["In", 0.0, 0.0, 0.2816], ["In", 0.25, 0.25, 0.2816], ["In", 0.0, 0.5, 0.2816], ["In", 0.25, 0.75, 0.2816], ["In", 0.5, 0.0, 0.2816], ["In", 0.75, 0.25, 0.2816], ["In", 0.5, 0.5, 0.2816], ["In", 0.75, 0.75, 0.2816], ["As", 0.125, 0.375, 0.2346], ["As", 0.375, 0.125, 0.2346], ["As", 0.125, 0.875, 0.2346], ["As", 0.375, 0.625, 0.2346], ["As", 0.625, 0.375, 0.2346], ["As", 0.875, 0.125, 0.2346], ["As", 0.625, 0.875, 0.2346], ["As", 0.875, 0.625, 0.2346], ["In", 0.0, 0.25, 0.1877], ["In", 0.25, 0.0, 0.1877], ["In", 0.0, 0.75, 0.1877], ["In", 0.25, 0.5, 0.1877], ["In", 0.5, 0.25, 0.1877], ["In", 0.75, 0.0, 0.1877], ["In", 0.5, 0.75, 0.1877], ["In", 0.75, 0.5, 0.1877], ["As", 0.125, 0.125, 0.1408], ["As", 0.375, 0.375, 0.1408], ["As", 0.125, 0.625, 0.1408], ["As", 0.375, 0.875, 0.1408], ["As", 0.625, 0.125, 0.1408], ["As", 0.875, 0.375, 0.1408], ["As", 0.625, 0.625, 0.1408], ["As", 0.875, 0.875, 0.1408], ["In", 0.9955, 0.0023, 0.0948], ["In", 0.2438, 0.2585, 0.0954], ["In", 0.9996, 0.5058, 0.0918], ["In", 0.2469, 0.7476, 0.0932], ["In", 0.5016, 0.0015, 0.0945], ["In", 0.7486, 0.2524, 0.0939], ["In", 0.4843, 0.515, 0.0935], ["In", 0.748, 0.7548, 0.0928], ["As", 0.1305, 0.3853, 0.0447], ["As", 0.3743, 0.1346, 0.0531], ["As", 0.112, 0.8712, 0.0483], ["As", 0.3564, 0.627, 0.0398], ["As", 0.6203, 0.3887, 0.0511], ["As", 0.8727, 0.1254, 0.0461], ["As", 0.619, 0.8762, 0.0448], ["As", 0.8854, 0.6468, 0.0406], ["In", 0.027, 0.2276, 0.0068], ["In", 0.2478, 0.0017, 0.0124], ["In", 0.9825, 0.7979, 0.9886], ["In", 0.2392, 0.4925, 0.9832], ["In", 0.4976, 0.2605, 0.0073], ["In", 0.7272, 0.0238, 0.0005], ["In", 0.4642, 0.7815, 0.9993], ["In", 0.7196, 0.5421, 0.012], ["O", 0.4272, 0.8402, 0.7241], ["O", 0.1055, 0.9753, 0.6475], ["Al", 0.0714, 0.6238, 0.9117], ["O", 0.919, 0.911, 0.9469], ["Lu", 0.8884, 0.4454, 0.8568], ["O", 0.3962, 0.673, 0.6003], ["O", 0.4701, 0.2729, 0.9446], ["O", 0.2881, 0.4259, 0.8473], ["O", 0.078, 0.6876, 0.4814], ["O", 0.1802, 0.617, 0.878], ["O", 0.0855, 0.4869, 0.5276], ["O", 0.0899, 0.0625, 0.5134], ["O", 0.7033, 0.5644, 0.7362], ["Al", 0.171, 0.0979, 0.6333], ["Lu", 0.4497, 0.2585, 0.5497], ["O", 0.3416, 0.6584, 0.8303], ["O", 0.736, 0.7412, 0.9136], ["O", 0.3632, 0.8889, 0.4915], ["O", 0.3712, 0.6079, 0.734], ["O", 0.1721, 0.0894, 0.5793], ["Lu", 0.3788, 0.6682, 0.8963], ["Al", 0.9643, 0.2286, 0.8663], ["O", 0.7048, 0.5335, 0.4943], ["Lu", 0.555, 0.3805, 0.6349], ["Lu", 0.0013, 0.6272, 0.7694], ["O", 0.062, 0.6663, 0.584], ["O", 0.0079, 0.4605, 0.6174], ["O", 0.7364, 0.1029, 0.7719], ["Al", 0.1498, 0.1835, 0.5357], ["O", 0.9174, 0.1947, 0.8156], ["O", 0.8372, 0.6248, 0.627], ["Lu", 0.0211, 0.9842, 0.5757], ["Al", 0.9943, 0.2528, 0.6102], ["O", 0.2972, 0.1801, 0.5244], ["O", 0.7303, 0.0919, 0.5668], ["Lu", 0.5745, 0.8762, 0.6789], ["Al", 0.596, 0.0675, 0.5495], ["O", 0.2064, 0.9923, 0.9202], ["Al", 0.5183, 0.3518, 0.8081], ["O", 0.4381, 0.0291, 0.9065], ["Al", 0.34, 0.9334, 0.923], ["O", 0.0126, 0.2842, 0.7372], ["Al", 0.2373, 0.5571, 0.8339], ["O", 0.757, 0.7865, 0.6761], ["Lu", 0.1903, 0.2665, 0.7349], ["Lu", 0.3721, 0.64, 0.6632], ["O", 0.6665, 0.9253, 0.7356], ["O", 0.5708, 0.1428, 0.5029], ["O", 0.4736, 0.093, 0.5767], ["Al", 0.4808, 0.7118, 0.7392], ["Al", 0.6759, 0.4394, 0.7642], ["O", 0.6558, 0.3195, 0.7985], ["O", 0.9892, 0.7568, 0.6701], ["O", 0.0499, 0.2748, 0.5607], ["O", 0.4053, 0.397, 0.5063], ["O", 0.2802, 0.4201, 0.7484], ["O", 0.9826, 0.7971, 0.7872], ["Al", 0.0346, 0.3577, 0.5166], ["O", 0.798, 0.7602, 0.7618], ["Lu", 0.3818, 0.3815, 0.9062], ["O", 0.5699, 0.7194, 0.7789], ["O", 0.614, 0.5348, 0.6186], ["Lu", 0.7389, 0.2009, 0.8301], ["O", 0.4918, 0.8989, 0.624], ["Al", 0.7924, 0.8575, 0.723], ["O", 0.9187, 0.8484, 0.8643], ["O", 0.0879, 0.5133, 0.9471], ["O", 0.5484, 0.6207, 0.8857], ["O", 0.0758, 0.7505, 0.9369], ["Lu", 0.4456, 0.097, 0.8441], ["O", 0.1269, 0.2723, 0.4919], ["O", 0.1844, 0.2379, 0.7976], ["O", 0.4164, 0.2532, 0.8086], ["O", 0.8903, 0.9617, 0.7148], ["Lu", 0.5689, 0.1242, 0.9285], ["O", 0.2266, 0.5129, 0.5962], ["O", 0.5264, 0.0136, 0.7938], ["Al", 0.8106, 0.6517, 0.8814], ["O", 0.8086, 0.7281, 0.5267], ["O", 0.6876, 0.0128, 0.6603], ["O", 0.4018, 0.3701, 0.5963], ["O", 0.8791, 0.8801, 0.6073], ["O", 0.5234, 0.6127, 0.5321], ["Al", 0.8006, 0.4341, 0.5138], ["O", 0.1584, 0.566, 0.7892], ["Al", 0.0869, 0.3814, 0.9246], ["Al", 0.2234, 0.5608, 0.7384], ["O", 0.3354, 0.2775, 0.6867], ["Lu", 0.2521, 0.9799, 0.5278], ["Lu", 0.0564, 0.5928, 0.6686], ["O", 0.0383, 0.3589, 0.8739], ["O", 0.9176, 0.9181, 0.523], ["O", 0.1269, 0.6695, 0.7239], ["O", 0.1296, 0.9003, 0.8382], ["Al", 0.3625, 0.1396, 0.6882], ["Lu", 0.7586, 0.8851, 0.5563], ["Lu", 0.1332, 0.8396, 0.6926], ["Lu", 0.6965, 0.6054, 0.6726], ["O", 0.9271, 0.4752, 0.7949], ["O", 0.6534, 0.7697, 0.5859], ["O", 0.1247, 0.2396, 0.6414], ["Al", 0.0802, 0.8981, 0.7861], ["O", 0.4807, 0.0694, 0.7034], ["O", 0.2247, 0.3428, 0.9358], ["Lu", 0.2813, 0.8237, 0.8242], ["O", 0.7818, 0.436, 0.6594], ["Lu", 0.7869, 0.9025, 0.901], ["Lu", 0.269, 0.3849, 0.6419], ["O", 0.6104, 0.1431, 0.9931], ["O", 0.9541, 0.1141, 0.6106], ["Lu", 0.1612, 0.0845, 0.8278], ["O", 0.7484, 0.9199, 0.825], ["Al", 0.6984, 0.6581, 0.7824], ["O", 0.3174, 0.0805, 0.6413], ["Al", 0.8534, 0.8155, 0.815], ["Al", 0.8701, 0.7622, 0.6408], ["Al", 0.092, 0.526, 0.5787], ["O", 0.5909, 0.931, 0.5313], ["O", 0.8327, 0.2866, 0.8765], ["O", 0.6173, 0.6191, 0.9754], ["O", 0.7023, 0.0119, 0.9376], ["Al", 0.8592, 0.4642, 0.6142], ["O", 0.8539, 0.3028, 0.6036], ["O", 0.5196, 0.4233, 0.7587], ["O", 0.2666, 0.1027, 0.7261], ["O", 0.9228, 0.407, 0.4876], ["O", 0.5185, 0.411, 0.858], ["O", 0.7447, 0.5218, 0.8856], ["Lu", 0.9925, 0.7479, 0.5315], ["O", 0.3517, 0.9044, 0.9769], ["O", 0.944, 0.5989, 0.8877], ["O", 0.0498, 0.1157, 0.8796], ["O", 0.6669, 0.5274, 0.809], ["O", 0.7927, 0.3639, 0.7395], ["O", 0.973, 0.5153, 0.7171], ["Lu", 0.3699, 0.5375, 0.5566], ["Al", 0.7693, 0.316, 0.6885], ["Al", 0.746, 0.2399, 0.5727], ["O", 0.3238, 0.8297, 0.8863], ["Al", 0.4018, 0.0002, 0.6086], ["O", 0.6045, 0.1494, 0.8657], ["O", 0.1523, 0.1235, 0.9882], ["Al", 0.4089, 0.4554, 0.7271], ["O", 0.0202, 0.2672, 0.9454], ["Lu", 0.4883, 0.7969, 0.5669], ["Lu", 0.175, 0.1639, 0.9253], ["O", 0.6296, 0.28, 0.6832], ["O", 0.201, 0.8668, 0.7584], ["O", 0.33, 0.904, 0.5776], ["O", 0.3547, 0.53, 0.9377], ["O", 0.8273, 0.1811, 0.6918], ["O", 0.8186, 0.4897, 0.5627], ["O", 0.43, 0.4687, 0.6731], ["Lu", 0.3814, 0.9855, 0.7536], ["Lu", 0.9176, 0.1312, 0.7547], ["O", 0.1285, 0.8592, 0.548], ["O", 0.0502, 0.0354, 0.7785], ["O", 0.7597, 0.2964, 0.5217], ["O", 0.6104, 0.2838, 0.583], ["O", 0.3172, 0.999, 0.8155], ["Al", 0.6636, 0.977, 0.7867], ["Al", 0.617, 0.5168, 0.8596], ["Lu", 0.651, 0.1168, 0.7098], ["Lu", 0.8566, 0.0314, 0.6557], ["Lu", 0.0581, 0.901, 0.9003], ["Al", 0.2855, 0.2939, 0.8276], ["O", 0.4932, 0.7699, 0.9373], ["O", 0.7929, 0.6872, 0.8297], ["O", 0.2145, 0.5167, 0.6818], ["O", 0.5379, 0.6928, 0.687], ["Al", 0.9327, 0.4021, 0.7478], ["O", 0.2862, 0.6744, 0.5304], ["Lu", 0.6843, 0.6092, 0.5648], ["O", 0.2849, 0.198, 0.8696], ["Al", 0.6072, 0.6854, 0.9289], ["Lu", 0.2262, 0.7504, 0.5874], ["O", 0.2301, 0.7447, 0.6534]]}, "structure_after_r2scan": {"lattice_angstrom": [[12.219, 0.0, 0.0], [0.0, 12.219, 0.0], [0.0, 0.0, 32.547]], "sites_fractional": [["In", 0.9822, 0.9876, 0.4708], ["In", 0.2857, 0.2772, 0.4692], ["In", 0.0346, 0.5233, 0.4615], ["In", 0.2517, 0.7341, 0.4745], ["In", 0.4976, 0.9683, 0.4714], ["In", 0.6964, 0.2084, 0.4698], ["In", 0.521, 0.5007, 0.4772], ["In", 0.7507, 0.6837, 0.4683], ["As", 0.1503, 0.3858, 0.4177], ["As", 0.3824, 0.1175, 0.4249], ["As", 0.1277, 0.8745, 0.4259], ["As", 0.3873, 0.6217, 0.4265], ["As", 0.6149, 0.3658, 0.4229], ["As", 0.8628, 0.1225, 0.4268], ["As", 0.6378, 0.852, 0.4279], ["As", 0.8838, 0.6125, 0.414], ["In", 0.0042, 0.2555, 0.3786], ["In", 0.2481, 0.0016, 0.3774], ["In", 0.006, 0.7579, 0.3754], ["In", 0.2652, 0.5141, 0.3729], ["In", 0.4934, 0.2438, 0.3747], ["In", 0.7484, 0.9935, 0.377], ["In", 0.5005, 0.7497, 0.3766], ["In", 0.7426, 0.4892, 0.3747], ["As", 0.125, 0.125, 0.3285], ["As", 0.375, 0.375, 0.3285], ["As", 0.125, 0.625, 0.3285], ["As", 0.375, 0.875, 0.3285], ["As", 0.625, 0.125, 0.3285], ["As", 0.875, 0.375, 0.3285], ["As", 0.625, 0.625, 0.3285], ["As", 0.875, 0.875, 0.3285], ["In", 0.0, 0.0, 0.2816], ["In", 0.25, 0.25, 0.2816], ["In", 0.0, 0.5, 0.2816], ["In", 0.25, 0.75, 0.2816], ["In", 0.5, 0.0, 0.2816], ["In", 0.75, 0.25, 0.2816], ["In", 0.5, 0.5, 0.2816], ["In", 0.75, 0.75, 0.2816], ["As", 0.125, 0.375, 0.2346], ["As", 0.375, 0.125, 0.2346], ["As", 0.125, 0.875, 0.2346], ["As", 0.375, 0.625, 0.2346], ["As", 0.625, 0.375, 0.2346], ["As", 0.875, 0.125, 0.2346], ["As", 0.625, 0.875, 0.2346], ["As", 0.875, 0.625, 0.2346], ["In", 0.0, 0.25, 0.1877], ["In", 0.25, 0.0, 0.1877], ["In", 0.0, 0.75, 0.1877], ["In", 0.25, 0.5, 0.1877], ["In", 0.5, 0.25, 0.1877], ["In", 0.75, 0.0, 0.1877], ["In", 0.5, 0.75, 0.1877], ["In", 0.75, 0.5, 0.1877], ["As", 0.125, 0.125, 0.1408], ["As", 0.375, 0.375, 0.1408], ["As", 0.125, 0.625, 0.1408], ["As", 0.375, 0.875, 0.1408], ["As", 0.625, 0.125, 0.1408], ["As", 0.875, 0.375, 0.1408], ["As", 0.625, 0.625, 0.1408], ["As", 0.875, 0.875, 0.1408], ["In", 0.9986, 0.9997, 0.0943], ["In", 0.2486, 0.2528, 0.0943], ["In", 0.0015, 0.5036, 0.092], ["In", 0.2499, 0.7442, 0.0922], ["In", 0.5034, 0.999, 0.0937], ["In", 0.75, 0.2497, 0.0938], ["In", 0.4862, 0.5127, 0.0932], ["In", 0.7497, 0.752, 0.0927], ["As", 0.1325, 0.3831, 0.0455], ["As", 0.3699, 0.1214, 0.0512], ["As", 0.1082, 0.8626, 0.0478], ["As", 0.3567, 0.6184, 0.0397], ["As", 0.6182, 0.381, 0.0513], ["As", 0.8725, 0.1213, 0.0466], ["As", 0.6218, 0.8716, 0.0451], ["As", 0.885, 0.6402, 0.041], ["In", 0.0257, 0.2264, 0.0083], ["In", 0.2392, 0.9892, 0.008], ["In", 0.9761, 0.7892, 0.9883], ["In", 0.2369, 0.4796, 0.9819], ["In", 0.4981, 0.2476, 0.0083], ["In", 0.7313, 0.0161, 0.0], ["In", 0.4708, 0.7697, 0.0003], ["In", 0.72, 0.533, 0.0128], ["O", 0.426, 0.8249, 0.7262], ["O", 0.1007, 0.9642, 0.6488], ["Al", 0.0689, 0.6135, 0.9118], ["O", 0.913, 0.9041, 0.9475], ["Lu", 0.8835, 0.4313, 0.8565], ["O", 0.3935, 0.6593, 0.6014], ["O", 0.4678, 0.2605, 0.9457], ["O", 0.286, 0.415, 0.8481], ["O", 0.0777, 0.6786, 0.4821], ["O", 0.1788, 0.6076, 0.8786], ["O", 0.0813, 0.4746, 0.5278], ["O", 0.0857, 0.0511, 0.5146], ["O", 0.7012, 0.5495, 0.7373], ["Al", 0.1674, 0.0866, 0.6346], ["Lu", 0.446, 0.2466, 0.5503], ["O", 0.3423, 0.6478, 0.832], ["O", 0.7357, 0.7279, 0.9151], ["O", 0.3591, 0.8809, 0.4912], ["O", 0.3689, 0.594, 0.7356], ["O", 0.168, 0.0782, 0.5805], ["Lu", 0.379, 0.6571, 0.8976], ["Al", 0.9604, 0.2135, 0.8677], ["O", 0.7032, 0.5225, 0.4949], ["Lu", 0.5516, 0.3685, 0.6357], ["Lu", 0.9982, 0.614, 0.7695], ["O", 0.0582, 0.6539, 0.5846], ["O", 0.0039, 0.4472, 0.6178], ["O", 0.7319, 0.0864, 0.7736], ["Al", 0.145, 0.1723, 0.5366], ["O", 0.9163, 0.1728, 0.8176], ["O", 0.8342, 0.6114, 0.6279], ["Lu", 0.0166, 0.9728, 0.5773], ["Al", 0.9906, 0.2415, 0.611], ["O", 0.293, 0.1676, 0.5253], ["O", 0.7265, 0.0793, 0.5672], ["Lu", 0.5703, 0.8619, 0.6808], ["Al", 0.5911, 0.0568, 0.5508], ["O", 0.2031, 0.9795, 0.9302], ["Al", 0.5155, 0.3393, 0.809], ["O", 0.4314, 0.0193, 0.9078], ["Al", 0.3384, 0.9211, 0.926], ["O", 0.0076, 0.2694, 0.738], ["Al", 0.237, 0.547, 0.8347], ["O", 0.7547, 0.7721, 0.6774], ["Lu", 0.1856, 0.2539, 0.735], ["Lu", 0.3705, 0.6284, 0.6645], ["O", 0.6633, 0.9083, 0.7374], ["O", 0.5654, 0.1332, 0.5042], ["O", 0.4683, 0.0807, 0.5778], ["Al", 0.4792, 0.6966, 0.7413], ["Al", 0.6741, 0.4242, 0.7653], ["O", 0.6522, 0.3036, 0.7994], ["O", 0.986, 0.7446, 0.6706], ["O", 0.0452, 0.2629, 0.5612], ["O", 0.4028, 0.3854, 0.5065], ["O", 0.2762, 0.407, 0.7488], ["O", 0.9818, 0.7834, 0.7891], ["Al", 0.0303, 0.3451, 0.5167], ["O", 0.7979, 0.7445, 0.7632], ["Lu", 0.3816, 0.3683, 0.9063], ["O", 0.5696, 0.7028, 0.7808], ["O", 0.6107, 0.5231, 0.6191], ["Lu", 0.7353, 0.1846, 0.8311], ["O", 0.4884, 0.886, 0.6255], ["Al", 0.7895, 0.8425, 0.7244], ["O", 0.9162, 0.8341, 0.8659], ["O", 0.0855, 0.5026, 0.947], ["O", 0.5481, 0.6058, 0.8876], ["O", 0.07, 0.74, 0.9374], ["Lu", 0.4402, 0.0851, 0.8448], ["O", 0.1241, 0.2605, 0.4923], ["O", 0.1815, 0.2274, 0.7978], ["O", 0.4132, 0.2412, 0.8101], ["O", 0.8855, 0.9485, 0.7165], ["Lu", 0.5662, 0.1117, 0.9293], ["O", 0.2219, 0.5012, 0.5963], ["O", 0.5207, 0.997, 0.7952], ["Al", 0.8095, 0.6376, 0.8831], ["O", 0.8067, 0.7169, 0.5274], ["O", 0.6828, 0.999, 0.6624], ["O", 0.3981, 0.3591, 0.5967], ["O", 0.8748, 0.867, 0.6081], ["O", 0.5209, 0.5989, 0.5327], ["Al", 0.7982, 0.4223, 0.5143], ["O", 0.1575, 0.5566, 0.7902], ["Al", 0.0835, 0.3711, 0.9242], ["Al", 0.2209, 0.5486, 0.7391], ["O", 0.3309, 0.2634, 0.6869], ["Lu", 0.2487, 0.9705, 0.529], ["Lu", 0.0536, 0.5799, 0.6685], ["O", 0.0344, 0.3444, 0.8739], ["O", 0.9135, 0.9088, 0.5236], ["O", 0.1235, 0.657, 0.7244], ["O", 0.1247, 0.8916, 0.84], ["Al", 0.359, 0.1258, 0.6895], ["Lu", 0.7548, 0.8747, 0.5569], ["Lu", 0.1298, 0.8268, 0.6935], ["Lu", 0.694, 0.5918, 0.6737], ["O", 0.9258, 0.4609, 0.7949], ["O", 0.6504, 0.7581, 0.5859], ["O", 0.1213, 0.2287, 0.6421], ["Al", 0.0782, 0.8851, 0.7873], ["O", 0.4757, 0.0533, 0.705], ["O", 0.2218, 0.3332, 0.9361], ["Lu", 0.2762, 0.812, 0.827], ["O", 0.7759, 0.4219, 0.66], ["Lu", 0.7792, 0.8905, 0.8994], ["Lu", 0.2652, 0.3726, 0.6425], ["O", 0.6182, 0.1394, 0.9932], ["O", 0.9494, 0.1032, 0.6118], ["Lu", 0.1545, 0.0751, 0.8276], ["O", 0.7445, 0.904, 0.8266], ["Al", 0.6981, 0.6418, 0.7836], ["O", 0.3135, 0.0657, 0.6428], ["Al", 0.8515, 0.7999, 0.8161], ["Al", 0.8666, 0.7489, 0.6415], ["Al", 0.0871, 0.5134, 0.579], ["O", 0.5852, 0.9204, 0.5322], ["O", 0.8292, 0.2718, 0.8774], ["O", 0.6156, 0.6172, 0.979], ["O", 0.6969, 0.9967, 0.9385], ["Al", 0.8548, 0.4504, 0.6149], ["O", 0.85, 0.2908, 0.6042], ["O", 0.5167, 0.4109, 0.7601], ["O", 0.2627, 0.0901, 0.7274], ["O", 0.9195, 0.3956, 0.4874], ["O", 0.5178, 0.3974, 0.8592], ["O", 0.7429, 0.508, 0.888], ["Lu", 0.9908, 0.7379, 0.5321], ["O", 0.3583, 0.8929, 0.9793], ["O", 0.9423, 0.5838, 0.8884], ["O", 0.0481, 0.1012, 0.8821], ["O", 0.6696, 0.5107, 0.8108], ["O", 0.7892, 0.3493, 0.7402], ["O", 0.9705, 0.5011, 0.717], ["Lu", 0.3672, 0.5249, 0.5576], ["Al", 0.7639, 0.3021, 0.6893], ["Al", 0.7427, 0.2273, 0.5735], ["O", 0.3157, 0.8185, 0.8896], ["Al", 0.3984, 0.9871, 0.61], ["O", 0.6016, 0.1322, 0.8666], ["O", 0.1557, 0.1281, 0.9916], ["Al", 0.406, 0.4426, 0.7283], ["O", 0.0179, 0.2581, 0.9463], ["Lu", 0.4848, 0.7844, 0.5686], ["Lu", 0.173, 0.1548, 0.9269], ["O", 0.624, 0.2672, 0.6846], ["O", 0.1999, 0.8539, 0.7602], ["O", 0.3273, 0.8918, 0.5784], ["O", 0.3548, 0.5176, 0.9382], ["O", 0.8219, 0.1676, 0.6927], ["O", 0.8157, 0.4776, 0.5633], ["O", 0.4275, 0.4555, 0.6743], ["Lu", 0.3734, 0.9692, 0.7547], ["Lu", 0.9133, 0.1155, 0.7553], ["O", 0.125, 0.8483, 0.5494], ["O", 0.0486, 0.0213, 0.7778], ["O", 0.7563, 0.2849, 0.5225], ["O", 0.6064, 0.2699, 0.5836], ["O", 0.3113, 0.9874, 0.8174], ["Al", 0.6583, 0.9607, 0.7882], ["Al", 0.6167, 0.5028, 0.8611], ["Lu", 0.6451, 0.1037, 0.7116], ["Lu", 0.8514, 0.0182, 0.657], ["Lu", 0.0531, 0.8932, 0.9019], ["Al", 0.2818, 0.283, 0.8283], ["O", 0.4933, 0.7587, 0.9376], ["O", 0.791, 0.6726, 0.8314], ["O", 0.2126, 0.5058, 0.6823], ["O", 0.5363, 0.6785, 0.6889], ["Al", 0.9291, 0.3886, 0.7476], ["O", 0.2858, 0.6641, 0.531], ["Lu", 0.6813, 0.5968, 0.5657], ["O", 0.2802, 0.1869, 0.8705], ["Al", 0.6068, 0.673, 0.9302], ["Lu", 0.2229, 0.7377, 0.5882], ["O", 0.2281, 0.7342, 0.6542]]}, "definitions": "The barrier for holes is the channel's valence edge less the insulator's, and that for electrons is the insulator's conduction edge less the channel's. By our own rule, the glass's valence edge passes over one filled level for every 20 anions, which in oxides usually puts it 0.2 to 0.7 eV under the highest, and with nitrogen can put it further. Its conduction edge passes over up to as many empty levels that are spread over fewer than ten atoms.", "run_times": ["r²SCAN and HSE06 on the channel's crystal in our DFT code (8 atoms): 52 s on 16 vCPUs (AMD EPYC).", "melt, quench and vibrations of the glass with PET-MAD, 6 runs (110 atoms): 2,992 to 3,443 s each on 4 vCPUs (AMD EPYC).", "r²SCAN relaxation of the glass in our DFT code, 6 runs (110 atoms): 153 to 963 s each on 16 vCPUs (AMD EPYC, Intel Xeon).", "levels of the glass in our DFT code, once with HSE06 and twice with dielectric-dependent PBE0, 6 runs (110 atoms): 305 to 1,086 s each on 16 vCPUs (AMD EPYC, Intel Xeon).", "melt and quench of the insulator on the channel with PET-MAD, 10 runs (265 atoms): 552 to 3,161 s each on 16 vCPUs (AMD EPYC, Intel Xeon).", "r²SCAN relaxation of the stack in our DFT code, 10 runs (265 atoms): 304 to 1,078 s each on 16 vCPUs (AMD EPYC, Intel Xeon)."]}